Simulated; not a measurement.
{"formula": "Rb2NaWF6", "space_group": "Fm-3m", "property": "effective masses", "method": {"name": "r²SCAN+U without spin–orbit coupling or phonons, as the bare bands' conductivity masses, averaged over each edge's carriers at 300 K", "program": "The DFT code and BoltzTraP2 26.3.1"}, "notes": ["The distance to the next band is the least at one k-point, among the states within 0.1 eV of the edge.", "A density-of-states mass is that of one band with both spins which would hold as many carriers.", "Spin–orbit coupling on its heavy atoms can change the masses markedly.", "The moments are held in their order, which a real crystal may have lost at 300 K. Another order, even of nearly the same energy, can halve or double a heavy mass.", "These masses can depend strongly on the U, and with the same U two codes differed by a quarter in one of our tests. Real carriers in such a crystal may hop as small polarons, which are left out.", "The remaining notes are on the crystal's structure and ground state.", "The gap in r²SCAN+U may be too narrow, but a U on Mo or W can also open a gap in a crystal that is really a metal.", "The magnetic orders were compared without spin–orbit coupling, which is strong on W, and can change which is lowest.", "r²SCAN+U can choose the wrong magnetic order, or give one to a crystal that really has none."], "caution": "Some of these results are doubtful; see the notes after them.", "structure": {"cell": {"a": 8.632}, "sites": [["Rb", "8c", 0.25, 0.25, 0.25], ["Na", "4a", 0, 0, 0], ["W", "4b", 0.5, 0.5, 0.5], ["F", "24e", 0.2598, 0, 0]], "relaxed_in": "r²SCAN+U (U = 3 eV on W)", "starting_structure": "a calculated one from the Alexandria database"}, "values": {"electron_mass_mₑ": 0.51, "electron_density_of_states_mass_mₑ": 0.32, "effective_density_of_conduction_states_at_300_K_per_cm3": 4.4e+18, "conduction_bottom_at": "Γ", "distance_to_the_next_conduction_band_of_its_spin_eV": 2.33, "distance_to_the_conduction_bottom_of_the_other_spin_eV": 0.41, "hole_mass_mₑ": 11, "hole_density_of_states_mass_mₑ": 19, "effective_density_of_valence_states_at_300_K_per_cm3": 2.1e+21, "valence_top_at": "X", "distance_to_the_next_valence_band_of_its_spin_eV": 0.0, "distance_to_the_valence_top_of_the_other_spin_eV": "over 3"}, "ground_state": {"method": "r²SCAN+U", "program": "dft", "energy_above_hull_meV_per_atom": 0, "magnetic_order": "ferromagnetic", "kind_of_order_is_decided_in_this_method": false}, "notes_on_the_results": {"notes": ["Holes, whose edge lies at X: 11.1 mₑ in all directions. Their density-of-states mass, that of one band with both spins which would hold as many carriers as all their valleys do, is 18.9 mₑ. Two bands of one spin meet at the edge, to within 5 meV. The other spin's edge lies about 3.90 eV lower.", "The remaining notes are on the crystal's structure and ground state.", "The lowest calculated mixture of competing phases rests on the fitted energy of W, with which that metal's compounds are usually off by 0.1 eV for each of its atoms, and seldom by over 0.3. Alloys and other metal-rich compounds of W are left out in r²SCAN+U, and one of them might lower the mixture.", "The magnetic order is undecided, since the lowest states are too close to rank with confidence.", "The gap depends on the order: in r²SCAN+U and on the same k-points, another state, with opposed spins and no net moment, has a gap that is 0.18 eV wider."], "on_the_method": {"known_error": "We have no test on magnets or on bands as narrow as its holes', whose masses depend strongly on the functional and the U, and whose real carriers often hop as small polarons."}}, "run_times": {"this_property": ["r²SCAN+U single point with band energies, 3 runs (10 atoms, 6×6×6 k-mesh, spin-polarised): from 11 s (bands at 1 k-point) to 19 s (bands at 44 k-points) on 4 vCPUs (Intel Xeon), summing to 42 s.", "r²SCAN+U single point with band energies, 3 runs (10 atoms, 6×6×6 k-mesh, spin-polarised): from 7 s (bands at 103 k-points) to 20 s (bands at 320 k-points) on 16 vCPUs (AMD EPYC), summing to 38 s.", "BoltzTraP2, band interpolation and Boltzmann transport (10 atoms, 5 bands, 127 irreducible k-points): 4 s on 4 vCPUs (AMD EPYC).", "Together these used 13 vCPU-minutes."]}}